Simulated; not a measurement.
{"formula": "ThBC", "space_group": "P4_122", "property": "optical response and colour of a metal", "method": {"name": "r²SCAN", "program": "dft", "known_error": "In our tests on 21 metals, its reflectance near 633 nm missed the measured one by 4 percentage points in the median, but by 19 to 28 in copper, TiN and AuAl₂, and in an earlier test by 38 in VN."}, "notes": ["The spectrum is that of independent particles, without local fields or spin–orbit coupling. The free electrons' damping isn't calculated, but taken as 0.1 eV. The transitions between bands are smeared by 0.1 eV, and their lifetimes, which would smooth peaks and dips, are left out.", "A reflectance is a flat surface's at normal incidence, and the colour is that of its mirror reflection in daylight. They and ε are means over polarisations. The film is free-standing and has that mean ε, and the sunlight is AM1.5G. The sphere is far smaller than the wavelength, and a value for a range is a mean over photon energy.", "The lowest plasmon is taken as the first energy at which ε₁ rises through zero with an ε₂ under 2, or under 5 if that zero is sharp. The strongest peak of energy loss can lie far higher. Over 8 eV ε₁ often grazes zero, so the plasmon can be many eV wide, and another zero could have counted. Its energy hasn't been tested against measurement."], "values": {"unscreened_plasma_energy_of_free_electrons_eV": 3.4, "least_unscreened_plasma_energy_over_polarisations_eV": 3.32, "polarisation_of_plasmon_and_onset": "none, as they are those of the mean ε", "lowest_plasmon_eV": 15.71, "interband_onset_eV": null, "reflectance_percent": {"450 nm": 32, "550 nm": 37, "633 nm": 44, "650 nm": 44}, "permittivity_at_633_nm": {"ε1": 1.1, "ε2": 12}, "interband_ε2": {"0.5 eV": 58, "0.75 eV": 26, "1 eV": 20, "1.25 eV": 15, "1.5 eV": 15, "2 eV": 12, "3 eV": 5.9, "5 eV": 7.4}, "colour_CIELAB": {"L*": 68, "a*": 3, "b*": 8, "C*": 8}, "sunlight_absorbed_by_an_opaque_piece_percent": 51, "daylight_through_a_10_nm_film_percent": 41, "width_of_hyperbolic_range_eV": 0.0, "absorption_of_a_small_sphere_in_water_um2_per_um3": {"400 to 700 nm": 20, "700 to 1350 nm": 9.5}, "mean_interband_ε2_from_800_to_2500_nm": 23}, "structure": {"cell": {"a": 3.791, "c": 25.366}, "sites": [["Th", "8d", 0.1875, 0.3072, 0.0707], ["B", "8d", 0.196, 0.3512, 0.2269], ["C", "8d", 0.185, 0.3062, 0.1683]], "relaxed_in": "r²SCAN", "starting_structure": "a calculated one from the Materials Project"}, "ground_state": {"method": "r²SCAN", "program": "dft", "energy_above_hull_meV_per_atom": 0, "magnetic_order": "none"}, "notes_on_the_results": {"notes": ["The free electrons' plasma energy is 3.40 eV (3.4 across c and 3.3 along c). The mean ε₁ first rises through zero at 1.76 eV, but with an ε₂ of 11 that is too damped to count as a plasmon. The lowest zero that is sharp, or has little loss, is the plasmon at 15.71 eV.", "Up to 8 eV, the mean ε₂ of the transitions between bands has a local peak of 8.3 at 5.4 eV. It is already over 1 at 0.3 eV, the lowest energy that is looked at, so no onset is given. A clear window, in which it stays under 1 just above the plasmon, is looked for only where the plasmon lies under 5 eV.", "At 633 nm, by axis, ε is −1.1 + 8.2i across c and 5.5 + 19i along c. Depending on the polarisation, it reflects 42% across c and 49% along c, a contrast of 8 points by the unrounded values.", "The absorption of a small sphere of it in water has no strong, clear peak between 0.5 and 5 eV. The sphere's plasmon needs ε₁ near −3.5 and a small ε₂.", "From 5.33 eV to 6.39 eV, ε₁ is negative for one polarisation and positive for another, and that is the widest of several such stretches. But to count as hyperbolic it has to be larger in size than ε₂ in both, and no such range is 0.05 eV wide. Within that stretch it comes nearest at 6.08 eV, where ε is 1.9 + 8.8i across c and −0.88 + 5.1i along c."]}, "run_times": {"this_property": ["r²SCAN single point with independent-particle optics (24 atoms, 162 k-points, 207 empty bands): 76 min on 4 vCPUs (AMD EPYC)."]}}